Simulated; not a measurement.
{"formula": "NiAl8", "space_group": "I4/mmm", "property": "electric field gradients and quadrupole couplings", "method": {"name": "r²SCAN", "program": "dft", "known_error": "In our tests on 74 crystals, 83 quadrupole couplings of various elements lay typically 10% from the measured ones, and within 25% four times in five, though small ones can be far off."}, "notes": ["The gradients are for atoms at rest. Vzz is the tensor's principal value of largest size. A coupling is the size of eQVzz/h, for the isotope's tabulated quadrupole moment Q (Stone, IAEA, INDC(NDS)-0833, 2021). A site's number counts its element's sites in the structure's order."], "caution": "Some of these results are doubtful; see the notes after them.", "values": {"sites": {"Ni": {"Vzz_1e21_V_per_m2": null}, "Al1": {"Vzz_1e21_V_per_m2": -0.41, "asymmetry": 0.12, "Vzz_axis": "at right angles to c", "isotope": "27Al", "quadrupole_coupling_size_MHz": 1.46, "highest_NQR_line_MHz": 0.436}, "Al2": {"Vzz_1e21_V_per_m2": 0.29, "asymmetry": 0.12, "Vzz_axis": "at right angles to c (towards a neighbouring Al)", "isotope": "27Al", "quadrupole_coupling_size_MHz": 1.02, "highest_NQR_line_MHz": 0.306}}}, "structure": {"cell": {"a": 8.334, "c": 3.889}, "sites": [["Ni", "2a", 0, 0, 0], ["Al", "8h", 0.3405, 0.3405, 0], ["Al", "8i", 0.3261, 0, 0]], "relaxed_in": "r²SCAN", "starting_structure": "a calculated one from the Alexandria database"}, "ground_state": {"method": "r²SCAN", "program": "dft", "energy_above_hull_meV_per_atom": 84, "magnetic_order": "none"}, "notes_on_the_results": {"notes": ["In 10²¹ V/m², Vzz comes out as +0.04 (asymmetry 0.00) at Ni. That isn't given as a value, since it changes much with the k-points.", "At Al2, a coarser mesh of k-points changes the gradient by 6%.", "By Löwdin's projections, Al1's p orbital along the axis of Vzz holds 0.72 electrons, and the two across it 0.73 each on average; Al2's p orbital along the axis of Vzz holds 0.67 electrons, and the two across it 0.71 each on average. These counts move charge from anions to cations, so they compare only between sites with like neighbours, and to about 0.03 electron. In our tests an imbalance of under 0.2 electron followed the gradient poorly."]}, "run_times": {"this_property": ["r²SCAN single point with electric field gradients (9 atoms, 3,000 k-points): 8 s on 16 vCPUs (AMD EPYC).", "r²SCAN single point with electric field gradients (9 atoms, 1,440 k-points): 13 s on 4 vCPUs (AMD EPYC).", "r²SCAN single point (9 atoms, 648 k-points): 13 s on 4 vCPUs (AMD EPYC).", "Together these used 3.9 vCPU-minutes."]}}